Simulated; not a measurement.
{"property": "the formation energy and dipole of a step, from a vicinal face", "crystal": "fcc Ir", "terrace": "(110)", "step": "the step along [1-10]", "vicinal_face": "(5 5 -1)", "PBEsol_sizes_ang": {"terraces' width": 9.59, "step's period": 2.71, "step's height": 1.36}, "series": ["The step along [1-10] on Ir(110), by the terraces' width", "The step along [1-10] between (110) terraces, on the (5 5 -1) faces of fcc crystals, by the crystal"], "method": "Plane-wave PAW DFT in VASP 6.6.1, in r²SCAN+rVV10, PBEsol, RPBE and LDA, with the dataset Ir (made for PBE), a cutoff of 400 eV and 0.3 eV of first-order Methfessel–Paxton smearing, from which the energies are extrapolated to none. In rVV10, b is 11.95. PBEsol relaxed the atoms, keeping their symmetry, until no force passed 0.010 eV/Å, with rough real-space projectors and 33 k-points in the whole zone. Each method's energy is a single point on that structure, stretched to the method's own bulk lattice, on 144 k-points in PBEsol and as dense a mesh in the others. Each slab's energy includes a small correction for the truncation of its Ewald sum. The runs have no spin. There is no spin–orbit, zero-point or thermal term. No reconstruction was tried, though some real faces and edges have one.", "definitions": "A vicinal face is a regular staircase of terraces and steps, each one layer high. The step's energy is the face's energy less that of its terraces, for each period or length of step, so it includes the steps' interaction at this spacing. The terraces' part is read from a straight line through the energies of relaxed flat slabs of 10 to 24 layers, whose single points have 1050 k-points, at as many Ir atoms for the area projected on the terrace. That fit, and the mean that gives the terrace's work function, weight the thicker slabs more. The dipole is the fall in the work function from the flat terrace's, times the face's area for each period of step and the vacuum's permittivity, and is positive with its positive end outward. Each slab was cut from the bulk crystal with a centre of inversion, so that its two faces are alike, and no atom is held. Lengths are in Å, and atoms are listed from the outermost in. Neighbours are those within 3.25 Å as cut. An atom's move and the mean change in its distances to them are from the slab as cut. Its d centre is the mean energy of its filled d states, relative to the Fermi level.", "known_errors": "This method missed our check against 13 measured step energies, some of which are free energies at high temperature. r²SCAN+rVV10's median error was 17% (PBEsol 11%, LDA 14%, RPBE 41%), within our mark of 20%, but only 61% of clearly different pairs came in the right order, where we asked for 80%. Its eight values on Cu, Ag, Pt and Pb were all within 20%, and two on TiN(100) within 31%. On Nb(110) it was five times the measured value, whose surface probably held oxygen. Its dipoles were 28% under the measured one on Cu(111), and 76% under on Pt(111). In PBEsol tests, steps' energies on Cu(111), Cu(100), Ru(0001), Mo(110) and Ir(111) stayed within ±1.5% in slabs 16 to 24 Å thick. Al's were up to 17% higher at 18 Å than at 24 Å with a denser k-mesh and wider smearing, and their dipoles were up to 3.5 times as large, or of the other sign. From 24 to 36 Å, four of Al's then stayed within ±3%, though their dipoles still moved by 10 to 28%. One on Ir(110) varied by ±9% from 18 to 30 Å, one on Pb(100) by ±10% from 18 to 24 Å, and one on Pb(111) by ±13% from 18 to 36 Å. On wide terraces of Cu and Ag, a k-mesh 1.7 times as dense each way moved them by 1 to 3%. Relaxing in each method moved those on Cu, Ru, Mo and TiN(100) by at most 0.5%. None of 13 steps found a lower structure when shaken in a cell twice as long.", "step_energy_meV_per_period": {"r²SCAN+rVV10": -87, "PBEsol": -92, "RPBE": -99, "LDA": -91}, "step_energy_meV_per_ang": {"r²SCAN+rVV10": -31.8, "PBEsol": -34.1, "RPBE": -36.1, "LDA": -33.7}, "changes_in_PBEsol's_energy_per_period_in_numerical_checks": {"a slab about 18 Å thick in place of 24": "-17 meV (19%)", "a k-mesh about 1.25 times as coarse each way": "-2 meV (2%)", "the two flat slabs of the nearest thicknesses in place of the line through all": "-6 meV (7%)"}, "trial_with_spin": "In r²SCAN+rVV10, on the relaxation's k-mesh and begun with 1 μB on each transition-metal atom, the thinner slab kept no moment over 0.05 μB.", "vicinal_face's_surface_energy_J_per_m2": {"r²SCAN+rVV10": 3.443, "PBEsol": 3.253, "RPBE": 2.534, "LDA": 3.411}, "vicinal_face's_work_function_eV": {"r²SCAN+rVV10": 5.1, "PBEsol": 5.13, "RPBE": 4.87, "LDA": 5.37}, "change_in_PBEsol's_dipole_on_the_thinner_slab": "+0.010 debye (15%)", "in_PBEsol": {"missing_neighbours_per_period_beyond_the_terraces'": 0.0, "estimate_from_the_terrace's_energy_and_square_roots_of_neighbour_counts_meV_per_period": -42, "fall_in_the_step's_energy_by_relaxation_meV_per_period": -20, "slab": {"face": "(5 5 -1)", "atoms": {"Ir": 44}, "thickness_in_the_terrace's_layers": 17.6, "cell_ang": [[2.712, 0.0, 0.0], [1.356, 9.684, 0.0], [0.0, 0.0, 35.1]], "upper_face's_atoms_that_lack_neighbours": ["Ir at 2.71 4.23 28.93; 7 neighbours; moved by +0.00 +0.05 -0.16; bonds -2.4%; d centre -2.93 eV", "Ir at 2.71 0.40 28.42; 7 neighbours; moved by +0.00 +0.02 -0.14; bonds -2.4%; d centre -2.95 eV", "Ir at 1.36 6.24 27.95; 9 neighbours; moved by +0.00 -0.03 -0.07; bonds -1.5%; d centre -3.35 eV", "Ir at 1.36 2.46 27.52; 11 neighbours; moved by +0.00 -0.01 +0.04; bonds -0.4%; d centre -3.71 eV", "Ir at 2.71 8.33 27.01; 11 neighbours; moved by +0.00 -0.03 +0.06; bonds -0.1%; d centre -3.64 eV"]}}, "terrace's_surface_energy_J_per_m2": {"r²SCAN+rVV10": 3.53, "PBEsol": 3.342, "RPBE": 2.619, "LDA": 3.501}, "terrace's_work_function_eV": {"r²SCAN+rVV10": 5.01, "PBEsol": 5.04, "RPBE": 4.78, "LDA": 5.28}, "bulk_lattices_ang": {"r²SCAN+rVV10": {"a": 3.848}, "PBEsol": {"a": 3.835}, "RPBE": {"a": 3.888}, "LDA": {"a": 3.826}}, "doubts": ["Some of these results are doubtful; see the notes after them."], "notes_on_the_results": {"doubts": ["A numerical check moves PBEsol's -92 meV by 17 meV, so the values may be off by about as much.", "The energy is negative in r²SCAN+rVV10, PBEsol, RPBE and LDA, by which the unreconstructed terrace may be unstable against forming steps."]}, "run_times": ["r²SCAN+rVV10 fit of a bulk lattice, in VASP (1 atoms): 113 s on 16 vCPUs (AMD EPYC).", "PBEsol fit of a bulk lattice, in VASP (1 atoms): 34 s on 16 vCPUs (AMD EPYC).", "RPBE fit of a bulk lattice, in VASP (1 atoms): 33 s on 16 vCPUs (AMD EPYC).", "LDA fit of a bulk lattice, in VASP (1 atoms): 56 s on 16 vCPUs (AMD EPYC).", "PBEsol relaxation of a slab, in VASP, 2 runs (33 to 44 atoms): 434 to 532 s each on 32 vCPUs (AMD EPYC, Intel Xeon).", "r²SCAN+rVV10 single point of a slab, in VASP, 3 runs (33 to 44 atoms): 429 to 5,578 s each on 32 vCPUs (AMD EPYC, Intel Xeon).", "PBEsol relaxation of a slab, in VASP, 15 runs (10 to 24 atoms): 464 to 4,107 s each on 16 vCPUs (AMD EPYC, Intel Xeon).", "r²SCAN+rVV10 single point of a slab, in VASP, 19 runs (10 to 24 atoms): 1,045 to 14,156 s each on 16 vCPUs (AMD EPYC, Intel Xeon).", "PBEsol single point of a slab, in VASP, 3 runs (33 to 44 atoms): 621 to 978 s each on 32 vCPUs (AMD EPYC, Intel Xeon).", "PBEsol single point of a slab, in VASP, 18 runs (10 to 24 atoms): 356 to 4,240 s each on 16 vCPUs (AMD EPYC, Intel Xeon).", "RPBE single point of a slab, in VASP (44 atoms): 1,404 s on 32 vCPUs (Intel Xeon).", "RPBE single point of a slab, in VASP, 16 runs (10 to 24 atoms): 398 to 4,263 s each on 16 vCPUs (AMD EPYC, Intel Xeon).", "LDA single point of a slab, in VASP (44 atoms): 2,927 s on 32 vCPUs (Intel Xeon).", "LDA single point of a slab, in VASP, 18 runs (10 to 24 atoms): 371 to 4,477 s each on 16 vCPUs (AMD EPYC, Intel Xeon)."]}